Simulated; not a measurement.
{"formula": "Nb4GaC2P", "space_group": "P-6m2", "property": "vacancy", "of": {"defect": "Ga vacancy", "charge": 0}, "method": {"name": "r²SCAN supercell, relaxed in a fixed cell", "program": "dft", "known_error": "In 25 pure metals the vacancy's energy was 0.3 eV from the measured one on average and up to 1.1 eV off; no alloy or metallic compound was checked, and of magnetic compounds only two oxides, whose O vacancies were 0.3 and 0.9 eV too high."}, "notes": ["It is in a supercell of 72 atoms that repeats every 9.7 Å.", "In the compound the chemical potential of Ga is at most its element's, and wherever it is lower, the vacancy costs less by as much."], "caution": "Some of these results are doubtful; see the notes after them.", "structure": {"cell": {"a": 3.24, "c": 12.399}, "sites": [["Nb", "2g", 0, 0, 0.3598], ["Nb", "2h", "1/3", "2/3", 0.1702], ["Ga", "1a", 0, 0, 0], ["C", "2i", "2/3", "1/3", 0.261], ["P", "1d", "1/3", "2/3", 0.5]], "relaxed_in": "r²SCAN", "starting_structure": "a calculated one from the Open Quantum Materials Database"}, "values": {"formation_energy_with_its_atom_put_in_its_element_eV": 2.21, "the_same_with_no_atom_moved_eV": 2.33, "element_as": "α-Ga (space group Cmce)", "change_of_net_moment_muB": 0.0}, "ground_state": {"method": "r²SCAN", "program": "dft", "energy_above_hull_meV_per_atom": 15, "magnetic_order": "none"}, "notes_on_the_results": {"notes": ["The energy with no atom moved is rough, since it adds the gain by relaxing as found on the relaxation's coarser k-points.", "Relaxing moves the nearest atoms: 6 Nb by under 0.01 Å; 6 Ga by 0.07 Å inwards.", "The final run's finer k-points raised the vacancy's energy by 0.08 eV, which is included. A learned potential (PET-OMat) gave DFT its first guess, and found no other low minimum by pushing the atoms around this vacancy."]}, "run_times": {"this_property": ["The learned potential PET-OMat, relaxations of a supercell with a vacancy (71 atoms, 1 defect position): 35 s on 16 vCPUs (AMD EPYC).", "r²SCAN relaxation in a fixed cell, 2 runs (3×3×3 k-mesh): 37 s (71 atoms, 5 steps) and 73 s (72 atoms, 4 steps) on 16 vCPUs.", "r²SCAN single point, 4 runs (71 atoms): from 22 s (3×3×3 k-mesh) to 60 s (180 k-points) on 16 vCPUs (AMD EPYC), summing to 2.9 min.", "r²SCAN single point, 2 runs (8 atoms): 6 s (243 k-points) and 20 s (1,620 k-points) on 4 vCPUs.", "Together these used 87 vCPU-minutes.", "Its runs, timed or not, include those on the perfect crystal, but not any shared ones behind its element's energy."]}}